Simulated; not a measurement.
{"formula": "Sr3Al5", "space_group": "P6_3/mmc", "property": "optical response and colour of a metal", "method": {"name": "r²SCAN", "program": "dft", "known_error": "In our tests on 21 metals, its reflectance near 633 nm missed the measured one by 4 percentage points in the median, but by 19 to 28 in copper, TiN and AuAl₂, and in an earlier test by 38 in VN."}, "notes": ["The spectrum is that of independent particles, without local fields or spin–orbit coupling. The free electrons' damping isn't calculated, but taken as 0.1 eV. The transitions between bands are smeared by 0.1 eV, and their lifetimes, which would smooth peaks and dips, are left out.", "A reflectance is a flat surface's at normal incidence, and the colour is that of its mirror reflection in daylight. They and ε are means over polarisations. The film is free-standing and has that mean ε, and the sunlight is AM1.5G. The sphere is far smaller than the wavelength, and a value for a range is a mean over photon energy. The dip is the lowest clear local minimum from 390 to 750 nm, and its place is only rough.", "The lowest plasmon is taken as the first energy at which ε₁ rises through zero with an ε₂ under 2, or under 5 if that zero is sharp. The strongest peak of energy loss can lie far higher. Over 8 eV ε₁ often grazes zero, so the plasmon can be many eV wide, and another zero could have counted. Its energy hasn't been tested against measurement."], "values": {"unscreened_plasma_energy_of_free_electrons_eV": 3.22, "least_unscreened_plasma_energy_over_polarisations_eV": 3.16, "polarisation_of_plasmon_and_onset": "none, as they are those of the mean ε", "lowest_plasmon_eV": 11.69, "interband_onset_eV": null, "reflectance_percent": {"450 nm": 53, "550 nm": 53, "633 nm": 55, "650 nm": 54}, "permittivity_at_633_nm": {"ε1": -0.49, "ε2": 22}, "dip_in_reflectance": {"wavelength_nm": 740, "reflectance_percent": 49}, "interband_ε2": {"0.5 eV": 39, "0.75 eV": 35, "1 eV": 33, "1.25 eV": 31, "1.5 eV": 18, "2 eV": 21, "3 eV": 12, "5 eV": 4.3}, "plasmonic_quality_−ε1/ε2_at_633_nm": 0.02, "colour_CIELAB": {"L*": 79, "a*": -1, "b*": 1, "C*": 1}, "sunlight_absorbed_by_an_opaque_piece_percent": 44, "daylight_through_a_10_nm_film_percent": 24, "width_of_hyperbolic_range_eV": 0.0, "absorption_of_a_small_sphere_in_water_um2_per_um3": {"400 to 700 nm": 17, "700 to 1350 nm": 6.0}, "mean_interband_ε2_from_800_to_2500_nm": 31}, "structure": {"cell": {"a": 5.803, "c": 14.49}, "sites": [["Sr", "2a", 0, 0, 0], ["Sr", "4f", "1/3", "2/3", 0.1255], ["Al", "4f", "1/3", "2/3", 0.605], ["Al", "6h", 0.8384, 0.6768, 0.25]], "relaxed_in": "r²SCAN", "starting_structure": "a calculated one, made by putting other elements into a structure from the Materials Project or the Crystallography Open Database and relaxing it with the learned potential PET-OMat"}, "ground_state": {"method": "r²SCAN", "program": "dft", "energy_above_hull_meV_per_atom": 1, "magnetic_order": "none"}, "notes_on_the_results": {"notes": ["The free electrons' plasma energy is 3.22 eV (3.3 across c and 3.2 along c). The mean ε₁ first rises through zero at 0.62 eV, but with an ε₂ of 39 that is too damped to count as a plasmon. The lowest zero that is sharp, or has little loss, is the plasmon at 11.69 eV.", "Up to 8 eV, the mean ε₂ of the transitions between bands has a local peak of 22 at 1.9 eV. It is already over 1 at 0.3 eV, the lowest energy that is looked at, so no onset is given. A clear window, in which it stays under 1 just above the plasmon, is looked for only where the plasmon lies under 5 eV.", "At 633 nm, by axis, ε is 0.59 + 20i across c and −2.6 + 25i along c. Depending on the polarisation, it reflects 53% across c and 59% along c, a contrast of 6 points.", "The absorption of a small sphere of it in water has no strong, clear peak between 0.5 and 5 eV, but rises to 101 μm² per μm³ by 5 eV. The sphere's plasmon needs ε₁ near −3.5 and a small ε₂.", "From 0.90 eV to 1.29 eV, ε₁ is negative for one polarisation and positive for another, and that is the widest of several such stretches. But to count as hyperbolic it has to be larger in size than ε₂ in both, and no such range is 0.05 eV wide. Within that stretch it comes nearest at 1.21 eV, where ε is −6.4 + 30i across c and 9.0 + 37i along c."]}, "run_times": {"this_property": ["r²SCAN single point with independent-particle optics (16 atoms, 192 k-points, 192 bands, k·p interpolation between the k-points): 1.9 min on 4 vCPUs (AMD EPYC)."]}}